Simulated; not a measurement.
{"formula": "Zr4N3", "space_group": "C2/m", "property": "surface energy and work function", "of": {"face": "(1 0 0)", "terminations": ["N, with 2 Zr at 1.37 Å beneath it as cut", "2 Zr, with 2 N at 1.28 Å beneath it as cut"]}, "method": {"name": "r²SCAN on a slab", "program": "dft", "known_error": "In our r²SCAN tests, work functions were 0.2 eV too low on average and up to 0.7 (37 faces of 16 crystals), and five elements' mean surface energies within 21% of measurement; compounds' are untested."}, "notes": ["The surface stress is rough: in our test on one face of a metal, it went from 0.8 to 1.9 N/m with the mesh and the thickness.", "The cut breaks 32.8 Zr–Zr (3.25 to 3.45 Å) and 16.4 Zr–N (2.28 to 2.30 Å) bonds per nm², for the two new faces together.", "The slab's two sides differ, so its energy and stress are their means, and any pair of numbers is in the order of the terminations.", "The slab is bare and stoichiometric. A learned potential (PET-OMat) chose its cut and starting positions, from which r²SCAN relaxed it, with its middle held. A reconstruction may have been missed, and no other thickness was tried."], "values": {"mean_surface_energy_J_per_m2": 2.46, "work_function_eV": [4.81, 4.55], "mean_tensile_surface_stress_averaged_over_directions_N_per_m": 0.3, "outer_atoms_move_out_from_slab_middle_A": [{"N": -0.28}, {"Zr": -0.04}]}, "structure": {"cell": {"a": 10.785, "b": 3.262, "c": 5.615, "beta": 100.8}, "sites": [["Zr", "4i", 0.132, 0, 0.3681], ["Zr", "4i", 0.3735, 0, 0.1187], ["N", "2a", 0, 0, 0], ["N", "4i", 0.249, 0, 0.7534]], "relaxed_in": "r²SCAN", "starting_structure": "a calculated one from the Open Quantum Materials Database", "slab": {"atoms": 21, "thickness_A": 15.9, "surface_cell": {"a": 3.26, "b": 5.61, "gamma": 90.0}}}, "ground_state": {"method": "r²SCAN", "program": "dft", "energy_above_hull_meV_per_atom": 1, "magnetic_order": "none"}, "notes_on_the_results": {"notes": ["Another cut of this face gives 2.46 J/m²."]}, "run_times": {"this_property": ["The learned potential PET-OMat, first guess at the structure, which DFT may not use (7 atoms): 8 s on 4 vCPUs (Intel Xeon).", "The learned potential PET-OMat, screening and relaxations of candidate slabs, 3 runs (at most 112 atoms): from 31 s (1 face) to 78 s (15 faces) on 16 vCPUs, summing to 2.7 min.", "r²SCAN relaxation in a fixed cell, 2 runs (cell with vacuum, 6 steps): 21 s (21 atoms, 84 k-points) and 22 s (35 atoms, 30 k-points) on 16 vCPUs (AMD EPYC).", "r²SCAN single point, 4 runs: from 54 s (7 atoms, 2,088 k-points) to 2.0 min (21 atoms, 170 k-points, cell with vacuum) on 4 vCPUs (Intel Xeon), summing to 5.7 min.", "r²SCAN relaxation in a fixed cell, 2 runs (cell with vacuum, 6 steps): 36 s (21 atoms, 84 k-points) and 73 s (42 atoms, 48 k-points) on 16 vCPUs (AMD EPYC).", "r²SCAN single point, 4 runs: from 28 s (7 atoms, 2,210 k-points) to 45 s (42 atoms, 85 k-points, cell with vacuum) on 16 vCPUs (AMD EPYC), summing to 2.6 min.", "Together these used 2.5 vCPU-hours.", "These runs were for 4 cuts of its faces together."]}}